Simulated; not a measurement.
{"formula": "Cs3Mn2Br8", "space_group": "R-3m", "property": "orbital make-up of the electronic states", "method": {"name": "r²SCAN+U+rVV10 (U = 1.7 eV on Mn), with Löwdin's projections of the states", "program": "our DFT code", "known_error": "In our tests on eleven compounds of Cr to Ni, VASP's U, which acts on other orbitals than our DFT code's, gave the d states 1 to 9 points more of the valence edge, in one made the lowest empty state another band's, and moved the d states' centre up by up to 0.4 eV and the anion's p down by up to 0.6 in the five where those were compared, while another choice of orbitals often changes a share by 10 to 60% of itself."}, "notes": ["Our DFT code projects the states on free atoms' orbitals, made orthogonal by Löwdin's method, and our own script averages over energy, so counts and shares are approximate.", "A shell's centre is the mean energy of the middle 80% of its filled states, over all its element's atoms, and its marks are the means around their 10% and 90% points. Its count includes its share of the bonds, so a formally empty shell has one too.", "Energies are from the Fermi level, and states are counted down to −12 eV, or −17 for Cs 5p and Br 4p. A shell may have gaps between its marks, so its centre is a mean and needn't be a level. Weight in a distant band can pull a mark far out, and the centre too.", "The U lowers the filled states of the shell that it acts on and raises the empty ones, so these figures depend on its size.", "Densities of states are of both spins, and are converged to about 5%, except beside narrow peaks and in dips. Those at the Fermi level are averaged over about 0.1 eV, so beside a steep edge they take in its tail.", "The empty d shell of Cs isn't projected on, though those of Ca, Sr and Ba are. So the other atoms' figures take in part of that weight, and can read up to about a fifth higher than they would beside one of those three.", "The rest of the states lies in shells that aren't named, such as most elements' outer s, or in no orbital, as between the atoms. Most metals' empty p shells aren't projected on, so their neighbours' counts and shares take in part of that weight.", "These states are calculated without spin–orbit coupling, which would split Br 4p and Cs 5p.", "The remaining notes are on the crystal's structure and ground state.", "r²SCAN+U+rVV10 can choose the wrong magnetic order, or give one to a crystal that really has none."], "caution": "The crystal's structure or ground state is in some doubt; see the notes after the results.", "structure": {"cell": {"a": 7.456, "c": 30.054}, "sites": [["Cs", "3a", 0, 0, 0], ["Cs", "6c", 0, 0, 0.2067], ["Mn", "6c", 0, 0, 0.4045], ["Br", "6c", 0, 0, 0.323], ["Br", "18h", 0.1593, 0.8407, 0.1039]], "relaxed_in": "r²SCAN+U+rVV10 (U = 1.7 eV on Mn)", "starting_structure": "a calculated one from the Alexandria database"}, "values": {"filled_shells": {"Cs 5p": {"electrons_per_atom": 6.0, "centre_eV": -6.98, "lower_mark_eV": -7.1, "upper_mark_eV": -6.9}, "Mn 3d": {"electrons_per_atom": 5.2, "centre_eV": -3.18, "lower_mark_eV": -3.9, "upper_mark_eV": -0.8}, "Br 4p": {"electrons_per_atom": 5.6, "centre_eV": -1.63, "lower_mark_eV": -3.3, "upper_mark_eV": -0.7}}, "states_at_the_fermi_level_per_eV_per_atom": 0.6, "mean_states_per_eV_per_atom_in_ranges_from_the_fermi_level": {"−1.5 to 0 eV": 1.25, "−0.3 to 0 eV": 0.38, "0 to 0.3 eV": 0.27, "0 to 1.5 eV": 0.053}, "shares_at_the_fermi_level_percent": {"Br 4p": 80, "Mn 3d": 18, "the rest": 1}, "states_at_the_fermi_level_per_eV_per_atom_of_its_element": {"Mn 3d": 0.72, "Br 4p": 0.79}}, "ground_state": {"method": "r²SCAN+U+rVV10", "program": "our DFT code", "energy_above_hull_meV_per_atom": 81, "magnetic_order": "ferromagnetic", "kind_of_order_is_decided_in_this_method": false}, "notes_on_the_results": {"notes": ["Within 1.5 eV of the Fermi level the density of states, per eV and atom and averaged over about 0.1 eV, is highest (2.18) at −1.00 eV. It stays above half of that from −2.33 to −0.63 eV, which reaches beyond those 1.5 eV. Within 1.5 eV of the Fermi level it is lowest (0.000) at the upper end of that range.", "The remaining notes are on the crystal's structure and ground state.", "The magnetic order is undecided, since the lowest states are too close to rank with confidence.", "The Mn ions lie on a symmetry axis and, by a rough count from the net moment, may have their d level partly filled. Uniform strains that split it led to no clearly lower state, but no run started from a Jahn–Teller distortion that alternates from ion to ion. So r²SCAN+U+rVV10 could have missed a gap that needs such a distortion, or an order of the orbitals or charges.", "The electrons with a U may settle in several states, and this is the lowest that a search found in this cell.", "The crystal comes out as a metal with its U, which suits insulators: a U favours moments, and an order of charges or orbitals that would open a gap can be missed."]}, "run_times": {"this_property": ["Our DFT code, r²SCAN+U+rVV10 single point with density of states (13 atoms, 6×6×6 k-mesh, 11×11×11 k-mesh for the density of states, spin-polarised): 73 s on 16 vCPUs (AMD EPYC)."]}}